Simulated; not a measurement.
{"formula": "Bi2O2Se", "space_group": "C2/c", "property": "point defect", "of": {"defect": "F on Se's site"}, "method": {"name": "r²SCAN+rVV10 supercell at one k-point, searched from several starting structures in PBEsol, corrected for its size, and set against HSE06's band edges", "program": "VASP 6.6.1, with our DFT code for the band edges and the permittivity, and pydefect 0.10.1 for the correction"}, "notes": ["Charges from +1 to −1 were calculated, in a supercell of 50 atoms whose images lie 9.7 Å apart. There, at one mean-value k-point, away from Γ, VASP relaxed ten defect structures with PBEsol, and then, with r²SCAN+rVV10, the best at each charge that the defect held. A relaxation stops, often at its first step in the second functional, once it is predicted to gain under 4 meV more in the first or 8 meV in the second, and that gain is counted. One that runs out of steps may have up to 50 meV left. The size correction (after Kumagai and Oba) uses a static permittivity of 26 to 99 by axis.", "Only the nearest neighbours are listed, so longer bonds may be left out.", "The remaining notes are on the crystal's structure and ground state.", "Without spin–orbit coupling, the gap in r²SCAN+rVV10 of a compound of Pb, Bi or Po can be far wider than the real one, as it is in PbTe and Bi₂Te₃.", "With spin–orbit coupling a gap in r²SCAN+rVV10 is usually too narrow, so it needn't be nearer the real one than the gap without."], "caution": "Some of these results are doubtful; see the notes after them.", "values": {"host_band_gap_eV": 1.61, "stable_charges": [1, 0], "transition_levels": [{"charges": "+1/0", "above_valence_band_eV": 1.61, "below_conduction_band_eV": 0.0, "kind": "shallow donor"}], "formation_energy_with_fermi_level_at_valence_band_top_eV": {"+1": -0.83, "0": 0.77}, "formation_energy_with_fermi_level_in_mid_gap_eV": -0.03, "growth_for_these_energies": {"favours_the_defect": "most", "chemical_potentials_from_elements_at_0_K_eV": {"F": -3.79, "Se": -0.74}, "in_equilibrium_with": ["the phases into which the crystal would decompose, in its place", "elemental Bi", "solid Bi₂O₃ from the Materials Project", "solid Bi₂OSe₂ from the Materials Project", "solid BiOF from the Materials Project"]}}, "structure": {"cell": {"a": 9.985, "b": 6.789, "c": 6.963, "beta": 123.51}, "sites": [["Bi", "8f", 0.1355, 0.1845, 0.1679], ["O", "8f", 0.1146, 0.0965, 0.4808], ["Se", "4e", 0, 0.576, 0.25]], "relaxed_in": "r²SCAN+rVV10", "starting_structure": "a calculated one from the Alexandria database"}, "ground_state": {"method": "r²SCAN+rVV10", "program": "our DFT code", "energy_above_hull_meV_per_atom": 127, "magnetic_order": "none"}, "repeats": [{"of": "the study of a defect", "report": ["With r²SCAN+rVV10, our DFT code recomputed the charge states that are stable or nearly so, on VASP's structures, with its own PAW files and elemental energies. The conditions of growth, the permittivity and HSE06's shift of the band edges weren't recomputed. Our DFT code's orbitals weren't examined, so VASP's runs decide which states count, and which of them move with a band edge. VASP's values are in brackets. Counting from the valence-band top, it has (+1/0) shallow, under 0.01 eV from the conduction-band bottom by a hydrogen-like model (shallow, under 0.01 eV from the conduction-band bottom by a hydrogen-like model). The defect's formation energy in mid-gap is 0.02 eV (−0.03 eV). A shallow level comes from our DFT code's own mass, but the search for a deeper state wasn't repeated.", "VASP finds no acceptor level, and the states that our DFT code repeated give none. A shallow level is a hydrogen-like estimate from our DFT code's own mass, and the search for a deeper state wasn't repeated."], "run_times": {"this_calculation": ["Our DFT code, r²SCAN+rVV10 single point, 2 runs (50 atoms, 1 k-point): 53 s (charged cell) and 63 s on 4 vCPUs (Intel Xeon).", "pydefect, finite-size charge corrections: 3 s on 4 vCPUs (AMD EPYC).", "Our DFT code, r²SCAN+rVV10 single point with band energies, 2 runs (10 atoms, 100 k-points): 14 s (bands at 4 k-points) and 17 s (bands at 26 k-points) on 4 vCPUs (Intel Xeon).", "Together these used 10 vCPU-minutes."]}}], "notes_on_the_results": {"notes": ["Aligned by the mean electrostatic potential, HSE06's valence-band top lies 0.26 eV below r²SCAN+rVV10's, and its conduction-band bottom 0.09 eV above r²SCAN+rVV10's, whose gap is 1.26 eV with the supercell's settings. These values leave out spin–orbit coupling, which narrows the ground state's gap by 0.18 eV. Unless it is said below, a deep level stays put while those edges move, so its depth changes by that edge's shift.", "The level (+1/0) is shallow: no deeper state of its electron was found by a search that began in PBEsol, and a hydrogen-like model with a calculated band mass of 0.31 free-electron masses binds it by under 0.01 eV.", "At a charge of +1, it has 3 Bi at 2.33 to 2.91 Å and 3 O at 2.86 to 3.38 Å, where Se had 6 Bi at 2.93 to 3.44 Å and 6 O at 3.43 to 3.53 Å (of which 3 Bi are now 3.75 to 4.30 Å away and 3 O are now 3.98 to 4.42 Å away), and lies 0.9 Å off the site.", "These energies put the crystal 56 meV per atom above its competing phases of other formulas, so it is taken as level with them, which narrows the chemical potentials' range or fixes them.", "At a charge of −1 the extra electrons spread widely from each of the search's usual starting structures that settled in PBEsol, whose conduction band lies too low. So four distorted starting structures were relaxed again at a k-point where that band lies 0.50 eV higher. The lowest structure that kept those electrons localised gave no such state back at the usual k-point, with its atoms held. A DX centre isn't ruled out.", "F₂ and O₂ are taken as no richer than at 1000 K and 1 bar, and all else is at 0 K. With the Fermi level less than 0.83 eV above the valence-band top its energy is below zero, so it would form until it had pushed the Fermi level back. No growth is in equilibrium with so unstable a crystal. Its own atoms' chemical potentials are on average 0.06 eV higher than those that are used, and one element's may be many times that, which would shift the formation energies, but not the levels.", "The remaining notes are on the crystal's structure and ground state.", "The crystal lies 127 meV per atom above another structure of this formula, one from the Materials Project in space group I4/mmm."], "on_the_method": {"known_error": "Twenty donors' levels were 0.15 eV from measured ones on average, but the seven deeper than 0.1 eV were 0.4 off and the worst 1.4; formation energies were 0.5 eV off for Schottky and Frenkel pairs, nearly all in halides, and a like calculation of neutral oxygen vacancies was 0.8 eV off."}}, "run_times": {"this_property": ["Our DFT code, r²SCAN single point, 2 runs (10 atoms): 6 s (48 k-points) and 16 s (6×6×6 k-mesh) on 4 vCPUs (AMD EPYC).", "Our DFT code, r²SCAN single point with band energies, 3 runs (10 atoms, 48 k-points): from 7 s (bands at 48 k-points) to 12 s (bands at 98 k-points) on 4 vCPUs (AMD EPYC), summing to 26 s.", "Our DFT code, HSE06 single point with band energies (10 atoms, 80 k-points, bands at 8 k-points): 2.4 min on 16 vCPUs (AMD EPYC).", "Our DFT code, r²SCAN single point with band energies (10 atoms, 100 k-points, bands at 4 k-points): 19 s on 4 vCPUs (AMD EPYC).", "Our DFT code, r²SCAN DFPT Γ-point phonons, permittivity and Born charges with their ground state (10 atoms, 80 k-points, further k-points of its own for the field's response): 72 s on 16 vCPUs (AMD EPYC).", "pydefect, finite-size charge corrections, 10 runs: 2 to 3 s each on 4 vCPUs (AMD EPYC), summing to 21 s.", "Its runs, timed or not, include those on the perfect crystal, and any on an element, but not those behind its hull of competing phases."]}}